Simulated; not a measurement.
{"formula": "CsKVCl6", "space_group": "Cm", "property": "magnetic ground state among collinear orders", "method": {"name": "r²SCAN+U+rVV10 (U = 1 eV on V)", "program": "dft", "known_error": "On oxides and halides with a U in our tests, it told rightly whether a magnet has a net moment or is an antiferromagnet in 158 of 184, missed measured ordered moments by 0.3 μB on average, and gave an order to 10 of 11 that really have none. Its competing phases and elements may have used any of our builds. Put on one zero, their energies agreed within 0.13 meV per atom in nine of ten, but about one magnetic run in fifty ended in another state."}, "notes": ["The moments are spins alone, and a site's is that within a sphere whose radius is about 0.4 of its atom's shortest bond.", "In our tests on five chlorides and bromides, the gap in r²SCAN with a U was up to 1.5 eV too narrow.", "A U can give moments to a compound with one d electron that really has none, as it does the metal SrVO₃, and VO₂, whose ions really pair.", "With a U, an order of the d orbitals can distort a crystal far more than it really does."], "caution": "Some of these results are doubtful; see the notes after them.", "structure": {"cell": {"a": 12.059, "b": 6.865, "c": 5.806, "beta": 90.19}, "sites": [["Cs", "2a", 0, 0, 0], ["K", "2a", 0.338, 0, 0.4927], ["V", "2a", 0.6685, 0, 0.2723], ["Cl", "2a", 0.5074, 0, 0.045], ["Cl", "2a", 0.8276, 0, 0.5012], ["Cl", "4b", 0.0904, 0.2625, 0.502], ["Cl", "4b", 0.2468, 0.2613, 0.0439]], "relaxed_in": "r²SCAN+U+rVV10 (U = 1 eV on V)", "starting_structure": "a calculated one from the Alexandria database"}, "values": {"magnetic_order": "ferromagnetic", "kind_of_order_is_decided_in_this_method": false, "net_moment_μB_per_formula_unit": 1.0, "magnetisation_T": 0.048, "site_moments_μB": {"V": 0.98}, "list_of_orders": [{"order": "spins opposed in all of the V–V pairs at 5.81 Å, none at 6.87 Å and none at 6.94 Å", "energy_meV_per_magnetic_atom": -0.2}, {"order": "spins opposed in all of the V–V pairs at 5.81 Å, all at 6.87 Å and half at 6.94 Å", "energy_meV_per_magnetic_atom": 0.0}, {"order": "parallel spins", "energy_meV_per_magnetic_atom": 0}, {"order": "spins opposed in none of the V–V pairs at 5.81 Å, all at 6.87 Å and half at 6.94 Å", "energy_meV_per_magnetic_atom": 0.2}]}, "ground_state": {"method": "r²SCAN+U+rVV10", "program": "dft", "energy_above_hull_meV_per_atom": 28}, "notes_on_the_results": {"notes": ["By their coarse meshes of k-points, the list's energies can be several meV off.", "The lowest orders that were compared lie within 1 meV per magnetic atom of each other, so in this method the crystal would order only below about 10 K, if at all, unless other pairs of spins couple more strongly.", "The crystal's relaxation moved far from the starting structure.", "The crystal's relaxation began in space group P312 with 9 atoms in the primitive cell, and didn't keep that symmetry.", "The magnetic order is undecided, since the lowest states are too close to rank with confidence. One of them has opposed spins and no net moment, and the values are for another.", "No state is clearly lower than this one, of those found from 11 collinear starts. The list's distances and energies, per V, are from rougher runs with fewer k-points, on the structure relaxed from parallel spins. With the full k-points, and relaxed only where that promised a gain, the best other state lies 0.2 meV per V lower. That is so slight that parallel spins are shown by convention. The gap depends on the order: in r²SCAN+U+rVV10 and on the same k-points, another state, with opposed spins and no net moment, has a gap that is 0.13 eV wider. In the rougher runs, an opposed order at 0.0 meV per V has a gap in r²SCAN+U+rVV10 that is 0.30 eV wider than parallel spins'. The list leaves out further states, from +0.5 up.", "The electrons with a U may settle in several states, and this is the lowest that a search found in this cell. The orbitals with a U have less symmetry than the starting structure, and the atoms were free to follow. A run that starts from free atoms' orbitals, with high parallel spins, ends instead in a metal. That lies 33 meV per atom above the lowest state that a search of the orbitals finds, with both on a starting guess that a learned potential had relaxed and DFT hadn't."]}}